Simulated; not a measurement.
{"formula": "Fe3Rh", "space_group": "P4/mmm", "property": "plasma frequency and Fermi velocity", "method": {"name": "r²SCAN", "program": "The DFT code and BoltzTraP2 26.3.1", "known_error": "In our tests on 28 metals, its plasma frequencies missed the measured ones by 13% in the median and were mostly too high, most of all in the magnets Fe and FeSn, at 1.7 and 2.6 times the measured."}, "notes": ["BoltzTraP2 interpolated the bands from 357 irreducible k-points. The sums over the Fermi surface are at 300 K, without spin–orbit coupling. The plasma frequency is Drude's, unscreened. All electrons are taken to have one mean free path λ, which isn't calculated. Correlations that make electrons heavier are left out.", "These are the figures of the magnetic order that is given, and can change much with that order.", "The remaining notes are on the crystal's structure and ground state.", "r²SCAN puts the magnetic metals Cr, Fe and Co too low in energy beside many of their compounds, so one that has been made can seem unstable, most of all where that element is among its competing phases.", "r²SCAN can give a metal moments that are too large, or that the real one lacks, and can choose the wrong order."], "caution": "The crystal's structure or ground state is in some doubt; see the notes after the results.", "structure": {"cell": {"a": 4.153, "c": 2.927}, "sites": [["Fe", "1a", 0, 0, 0], ["Fe", "2e", 0, 0.5, 0.5], ["Rh", "1c", 0.5, 0.5, 0]], "relaxed_in": "r²SCAN", "starting_structure": "a guess, made by putting other elements into another crystal's structure, and relaxing or resizing it with learned potentials"}, "values": {"plasma_frequency_eV": 5.41, "rms_fermi_velocity_1e5_m_per_s": 6.83, "resistivity_times_mean_free_path_1e-16_ohm_m2": 13.6, "lowest_plasma_frequency_eV": 5.32, "highest_plasma_frequency_eV": 5.57, "resistivity_times_mean_free_path_along_best_axis_1e-16_ohm_m2": 12.2, "resistivity_times_mean_free_path_along_worst_axis_1e-16_ohm_m2": 14.4, "spin_polarisation_of_current_percent": 55}, "ground_state": {"method": "r²SCAN", "program": "dft", "energy_above_hull_meV_per_atom": 12, "magnetic_order": "ferromagnetic"}, "notes_on_the_results": {"notes": ["The plasma frequency is 5.32 eV in the ab plane and 5.57 along c, with a root mean square of 5.41.", "The resistivity times λ is 14.4 × 10⁻¹⁶ Ω m² in the ab plane and 12.2 along c, with a harmonic mean of 13.6.", "The mean plasma frequency is 4.75 eV for the majority spin and 2.58 eV for the minority spin, which add in squares. In these sums the two spins have 0.10 and 0.20 states per eV and atom, with root-mean-square velocities of 10.4 and 3.98 × 10⁵ m/s. With one relaxation time, the current's spin polarisation is 55%, in favour of the majority spin.", "The remaining notes are on the crystal's structure and ground state.", "The crystal lies 12 meV per atom above another structure of this formula, one from Alexandria in space group P4/mmm too but with its atoms arranged differently.", "The ground state leaves out spin–orbit coupling, which is strong on Rh, and can change or remove the moments, and with them the order and any gap."]}, "run_times": {"this_property": ["r²SCAN single point with band energies, 3 runs (4 atoms, 4,096 k-points, spin-polarised): from 12 s (bands at 150 k-points) to 16 s (bands at 320 k-points) on 16 vCPUs (AMD EPYC), summing to 42 s.", "BoltzTraP2, band interpolation and Boltzmann transport, 2 runs (4 atoms, 14 bands): 19 s (150 irreducible k-points) and 20 s (357 irreducible k-points) on 4 vCPUs (AMD EPYC).", "Together these used 14 vCPU-minutes."]}}